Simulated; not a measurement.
{"formula": "ZrV4Ru5", "space_group": "P4/mmm", "property": "magnetic ground state among collinear orders", "method": {"name": "r²SCAN", "program": "dft", "known_error": "On metals of V to Ni other than oxides and halides in our tests, it told rightly whether a magnet has a net moment or is an antiferromagnet in 82 of 96, made strong magnets' net moments 14% too large on average, and gave moments to 13 of 22 that have no magnetic order. Its competing phases and elements may have used any of our builds. Put on one zero, their energies agreed within 0.13 meV per atom in nine of ten, but about one magnetic run in fifty ended in another state."}, "notes": ["The moments are spins alone, and a site's is that within a sphere whose radius is about 0.4 of its atom's shortest bond.", "A label such as V1 counts that element's sites, in the structure's order.", "Plain r²SCAN's moments in the antiferromagnetic metals that we tested were about right where the measured ones are large, but 1 to 2 μB too high where those are about 2 μB or less. Plain r²SCAN also gives moments, small or large, to many metals that have no magnetic order."], "caution": "Some of these results are doubtful; see the notes after them.", "structure": {"cell": {"a": 2.978, "c": 16.047}, "sites": [["Zr", "1a", 0, 0, 0], ["V", "2g", 0, 0, 0.2131], ["V", "2g", 0, 0, 0.405], ["Ru", "1d", 0.5, 0.5, 0.5], ["Ru", "2h", 0.5, 0.5, 0.1311], ["Ru", "2h", 0.5, 0.5, 0.3139]], "relaxed_in": "r²SCAN", "starting_structure": "a calculated one from the Alexandria database"}, "values": {"magnetic_order": "antiferromagnetic", "kind_of_order_is_decided_in_this_method": false, "net_moment_μB_per_formula_unit": 0.0, "site_moments_μB": {"V1": [0.23, -0.23], "V2": [0.58, -0.58], "Ru1": [0.06, -0.06], "Ru2": [0.08, -0.08], "Ru3": [0.11, -0.11]}, "list_of_orders": [{"order": "the ground state's order (spins opposed in none of the V2–V2 pairs at 2.98 Å, none at 3.05 Å and all of the V1–V1 pairs at 6.84 Å)", "energy_meV_per_magnetic_atom": -1.2}, {"order": "parallel spins", "energy_meV_per_magnetic_atom": 0}, {"order": "spins opposed in none of the V2–V2 pairs at 2.98 Å, all at 3.05 Å and all of the V1–V1 pairs at 6.84 Å", "energy_meV_per_magnetic_atom": 9.7}]}, "ground_state": {"method": "r²SCAN", "program": "dft", "energy_above_hull_meV_per_atom": 45}, "notes_on_the_results": {"notes": ["By their coarse meshes of k-points, the list's energies can be several meV off.", "The magnetic order is undecided, since the lowest states are too close to rank with confidence. One of them has a net moment of 1.3 μB per formula unit, and the values are for another. Spins are parallel out to 12.65 Å, and opposed in 1/5 of the V2–V2 pairs at 13.00 Å and in none at 13.32 Å. That leaves out the V atoms with smaller moments. The spins form (001) layers 3.0 to 13.0 Å apart, two up and two down.", "This is the lowest state found from 14 collinear starts. The list's distances and energies, per magnetic atom, are from rougher runs with fewer k-points, on the structure relaxed from parallel spins. With the full k-points, and relaxed only where that promised a gain, this state lies 0.6 meV per magnetic atom below parallel spins. Relaxing this order promised next to no gain, so its structure is the one to which the parallel start relaxed. The list leaves out further states, from +9.8 up. The atoms that count as magnetic here are half of the V."]}}